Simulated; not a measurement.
{"formula": "CsGaCl3", "space_group": "P-1", "property": "electric field gradients and quadrupole couplings", "method": {"name": "r²SCAN+rVV10", "program": "dft", "known_error": "In our tests on 74 crystals, 83 quadrupole couplings of various elements lay typically 10% from the measured ones, and within 25% four times in five, though small ones can be far off."}, "notes": ["The gradients are for atoms at rest. Vzz is the tensor's principal value of largest size. A coupling is the size of eQVzz/h, for the isotope's tabulated quadrupole moment Q (Stone, IAEA, INDC(NDS)-0833, 2021). A site's number counts its element's sites in the structure's order.", "The remaining notes are on the crystal's structure and ground state.", "The gap of a halide in r²SCAN+rVV10 is typically 25 to 35% too narrow, by our tests."], "caution": "Some of these results are doubtful; see the notes after them.", "structure": {"cell": {"a": 5.781, "b": 7.229, "c": 8.168, "alpha": 66.99, "beta": 82.31, "gamma": 87.09}, "sites": [["Cs", "2i", 0.2511, 0.1916, 0.1731], ["Ga", "2i", 0.073, 0.3961, 0.6374], ["Cl", "2i", 0.1957, 0.7356, 0.12], ["Cl", "2i", 0.2644, 0.1205, 0.6352], ["Cl", "2i", 0.2922, 0.5689, 0.7337]], "relaxed_in": "r²SCAN+rVV10", "starting_structure": "a guess, made by putting other elements into another crystal's structure, and relaxing or resizing it with learned potentials"}, "values": {"sites": {"Cs": {"Vzz_1e21_V_per_m2": 2.41, "asymmetry": 0.85, "isotope": "133Cs", "quadrupole_coupling_size_MHz": 0.2, "highest_NQR_line_MHz": 0.04}, "Ga": {"Vzz_1e21_V_per_m2": -9.83, "asymmetry": 0.31, "isotope": "69Ga", "quadrupole_coupling_size_MHz": 40.6, "highest_NQR_line_MHz": 20.6}, "Cl1": {"Vzz_1e21_V_per_m2": 14.1, "asymmetry": 0.11, "Vzz_axis": "towards a neighbouring Ga", "isotope": "35Cl", "quadrupole_coupling_size_MHz": 27.8, "highest_NQR_line_MHz": 13.9}, "Cl2": {"Vzz_1e21_V_per_m2": 14.5, "asymmetry": 0.15, "Vzz_axis": "towards a neighbouring Ga", "isotope": "35Cl", "quadrupole_coupling_size_MHz": 28.7, "highest_NQR_line_MHz": 14.4}, "Cl3": {"Vzz_1e21_V_per_m2": 14.5, "asymmetry": 0.05, "Vzz_axis": "towards a neighbouring Ga", "isotope": "35Cl", "quadrupole_coupling_size_MHz": 28.7, "highest_NQR_line_MHz": 14.3}}}, "ground_state": {"method": "r²SCAN+rVV10", "program": "dft", "energy_above_hull_meV_per_atom": 0, "magnetic_order": "none"}, "notes_on_the_results": {"notes": ["By Löwdin's projections, Cl1's p orbital along the axis of Vzz holds 1.64 electrons, and the two across it 1.88 each on average; Cl2's p orbital along the axis of Vzz holds 1.63 electrons, and the two across it 1.88 each on average; Cl3's p orbital along the axis of Vzz holds 1.63 electrons, and the two across it 1.88 each on average. These counts move charge from anions to cations, so they compare only between sites with like neighbours, and to about 0.03 electron. In our tests such counts followed large changes of a gradient, but not always those of about 10%.", "Where the asymmetry is near 1, Vzz's sign and axis say little."]}, "run_times": {"this_property": ["r²SCAN+rVV10 single point with electric field gradients (10 atoms, 140 k-points): 6 s on 16 vCPUs (AMD EPYC).", "r²SCAN+rVV10 single point (10 atoms, 140 k-points): 14 s on 16 vCPUs (Intel Xeon).", "Together these used 5.3 vCPU-minutes."]}}